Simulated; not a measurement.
{"formula": "Rb3V5O14", "space_group": "P31m", "property": "phonon spectrum", "method": {"name": "harmonic phonons by finite displacements in r²SCAN", "program": "The DFT code for the forces and phonopy 4.13 for the interpolation, with our own scripts for the force constants and sums", "known_error": "In our tests of r²SCAN on insulators without moments, the highest optical frequency at Γ, without any longitudinal shift, was typically 1.3% from the measured one (91 crystals) and the entropy at 298 K 1.2% (62), with nine in ten within about 6 and 4%, but one soft polar mode was 30% too low."}, "notes": ["The force constants are from frozen waves at 4 distinct wavevectors, on a superlattice that is at least 10 Å across.", "The LO–TO splitting is from Born charges and ε∞ found by perturbation theory with r²SCAN.", "The optical frequencies at Γ are without the shift of the longitudinal modes.", "The sums over the modes are given whether or not the crystal survives to each temperature, and leave out anharmonicity and thermal expansion.", "An instability between the calculated wavevectors could be missed, as could a weak one to a uniform strain.", "The Debye temperature is that of a Debye spectrum with the same mean frequency, and can lie far from the usual one, which rests on the sound waves.", "Wavevectors q are in the reciprocal axes of the conventional cell.", "The remaining notes are on the crystal's structure and ground state.", "In our tests on thirteen oxides of pentavalent V, the gap in r²SCAN was from 13% narrower than the measured one to 30% wider, and more often wider."], "caution": "Some of these results are doubtful; see the notes after them.", "values": {"has_imaginary_modes": false, "highest_frequency_cm-1": 1056, "optical_frequencies_at_gamma_cm-1": [55, 55, 58, 76, 76, 77, 80, 88, 88, 97, 97, 97, 105, 119, 127, 127, 148, 148, 162, 169, 169, 213, 221, 221, 250, 250, 286, 302, 302, 306, 306, 312, 350, 350, 356, 356, 369, 369, 373, 384, 384, 431, 431, 431, 437, 473, 473, 496, 512, 522, 657, 657, 710, 710, 838, 882, 908, 908, 965, 966, 1000, 1000, 1016], "highest_longitudinal_frequency_at_gamma_cm-1": 1055, "frequencies_at_zone_boundary_cm-1": {"L": [35, 48, 52, 60, 62, 65, 67, 69, 78, 80, 82, 85, 90, 97, 99, 110, 119, 124, 128, 137, 137, 159, 182, 191, 191, 210, 218, 232, 273, 281, 293, 300, 300, 325, 327, 337, 348, 362, 364, 366, 367, 381, 384, 405, 414, 424, 426, 437, 472, 504, 508, 510, 531, 671, 675, 702, 810, 814, 862, 884, 892, 980, 982, 1015, 1026, 1038], "M": [44, 46, 47, 55, 59, 60, 71, 73, 80, 81, 85, 93, 94, 98, 100, 108, 128, 131, 137, 145, 146, 163, 186, 193, 197, 209, 220, 233, 273, 282, 292, 299, 300, 325, 326, 338, 345, 356, 358, 367, 368, 381, 387, 406, 417, 429, 434, 457, 490, 500, 514, 526, 538, 669, 675, 704, 839, 861, 900, 908, 914, 966, 966, 1001, 1004, 1013], "A": [49, 49, 50, 58, 60, 60, 64, 71, 71, 84, 84, 84, 85, 85, 103, 104, 114, 114, 118, 140, 140, 164, 165, 165, 204, 220, 220, 248, 248, 286, 301, 301, 304, 304, 310, 350, 350, 362, 362, 374, 374, 374, 383, 383, 416, 429, 429, 437, 469, 469, 505, 512, 518, 659, 659, 708, 708, 828, 873, 892, 892, 979, 982, 1013, 1013, 1056]}, "dispersion_cm-1": {"(ζ, 0, 0)": {"ζ = 0": [0, 0, 0, 55, 56, 58, 76, 76, 77, 80, 88, 88, 97, 97, 98, 105, 119, 127, 130, 148, 150, 162, 169, 173, 213, 221, 247, 250, 252, 286, 302, 302, 306, 312, 327, 350, 356, 356, 361, 369, 373, 381, 384, 406, 431, 431, 437, 461, 473, 496, 498, 512, 522, 657, 688, 710, 838, 882, 885, 909, 913, 965, 966, 1000, 1002, 1016], "ζ = 1/4*": [25, 30, 49, 56, 57, 63, 67, 74, 82, 84, 87, 90, 99, 99, 103, 108, 116, 126, 131, 144, 147, 149, 171, 194, 205, 217, 231, 240, 259, 283, 295, 301, 310, 317, 338, 341, 353, 358, 360, 362, 374, 375, 388, 401, 426, 430, 432, 461, 485, 498, 505, 519, 530, 659, 685, 707, 837, 870, 894, 909, 914, 965, 966, 1001, 1003, 1014], "ζ = 1/2": [44, 46, 47, 55, 59, 60, 71, 73, 80, 81, 85, 93, 94, 98, 100, 108, 128, 131, 137, 145, 146, 163, 186, 193, 197, 209, 220, 233, 273, 282, 292, 299, 300, 325, 326, 338, 345, 356, 358, 367, 368, 381, 387, 406, 417, 429, 434, 457, 490, 500, 514, 526, 538, 669, 675, 704, 839, 861, 900, 908, 914, 966, 966, 1001, 1004, 1013]}, "(ζ, ζ, 0)": {"ζ = 0": [0, 0, 0, 55, 56, 58, 76, 76, 77, 80, 88, 88, 97, 97, 98, 105, 119, 127, 130, 148, 150, 162, 169, 173, 213, 221, 247, 250, 252, 286, 302, 302, 306, 312, 327, 350, 356, 356, 361, 369, 373, 381, 384, 406, 431, 431, 437, 461, 473, 496, 498, 512, 522, 657, 688, 710, 838, 882, 885, 909, 913, 965, 966, 1000, 1002, 1016], "ζ = 1/3*": [51, 51, 51, 53, 57, 57, 64, 73, 73, 85, 86, 94, 94, 99, 99, 120, 120, 130, 143, 144, 144, 176, 185, 185, 206, 206, 213, 262, 262, 292, 294, 294, 299, 320, 320, 333, 346, 346, 358, 366, 366, 378, 381, 417, 417, 427, 440, 440, 500, 507, 518, 518, 542, 677, 677, 694, 847, 847, 908, 908, 909, 966, 966, 1003, 1003, 1012], "ζ = 1/2": [44, 46, 47, 55, 59, 60, 71, 73, 80, 81, 85, 93, 94, 98, 100, 108, 128, 131, 137, 145, 146, 163, 186, 193, 197, 209, 220, 233, 273, 282, 292, 299, 300, 325, 326, 338, 345, 356, 358, 367, 368, 381, 387, 406, 417, 429, 434, 457, 490, 500, 514, 526, 538, 669, 675, 704, 839, 861, 900, 908, 914, 966, 966, 1001, 1004, 1013]}, "(0, 0, ζ)": {"ζ = 0": [0, 0, 0, 55, 55, 60, 76, 76, 77, 82, 88, 88, 97, 97, 97, 119, 127, 127, 128, 148, 148, 162, 169, 169, 214, 221, 221, 250, 250, 286, 302, 302, 306, 306, 312, 350, 350, 356, 356, 369, 369, 373, 384, 384, 431, 431, 431, 440, 473, 473, 507, 512, 523, 657, 657, 710, 710, 838, 883, 909, 909, 965, 971, 1000, 1000, 1055], "ζ = 1/4*": [33, 33, 39, 56, 58, 58, 66, 74, 74, 81, 84, 84, 92, 92, 102, 118, 118, 121, 121, 143, 143, 163, 167, 167, 209, 220, 220, 249, 249, 286, 301, 301, 305, 305, 311, 350, 350, 360, 360, 371, 371, 373, 384, 384, 424, 430, 430, 439, 471, 471, 506, 512, 521, 658, 658, 709, 709, 833, 878, 900, 900, 972, 977, 1007, 1007, 1056], "ζ = 1/2": [49, 49, 50, 58, 60, 60, 64, 71, 71, 84, 84, 84, 85, 85, 103, 104, 114, 114, 118, 140, 140, 164, 165, 165, 204, 220, 220, 248, 248, 286, 301, 301, 304, 304, 310, 350, 350, 362, 362, 374, 374, 374, 383, 383, 416, 429, 429, 437, 469, 469, 505, 512, 518, 659, 659, 708, 708, 828, 873, 892, 892, 979, 982, 1013, 1013, 1056]}}, "density_of_states": {"bin_width_cm-1": 100, "percent_of_modes": [22, 15, 11, 18, 10, 5, 3, 2, 6, 4, 5]}, "mean_frequency_cm-1": 367, "mean_frequency_by_element_cm-1": {"Rb": 76, "V": 383, "O": 424}, "debye_temperature_of_the_mean_frequency_K": 705, "widest_gap_cm-1": 115, "branch_groups": [{"branches": 29, "range_cm-1": [0, 273], "kinetic_energy_percent": {"O": 48, "Rb": 31, "V": 21}}, {"branches": 19, "range_cm-1": [281, 462], "kinetic_energy_percent": {"O": 80, "V": 20}}, {"branches": 5, "range_cm-1": [469, 542], "kinetic_energy_percent": {"O": 62, "V": 38}}, {"branches": 8, "range_cm-1": [657, 914], "kinetic_energy_percent": {"O": 77, "V": 23}}, {"branches": 2, "range_cm-1": [965, 982], "kinetic_energy_percent": {"O": 78, "V": 22}}, {"branches": 3, "range_cm-1": [1000, 1056], "kinetic_energy_percent": {"O": 76, "V": 24}}], "zero_point_energy_meV_per_atom": 68.3, "vibrational_free_energy_meV_per_atom": {"50 K": 68, "100 K": 65, "200 K": 51, "298 K": 31, "600 K": -69, "1000 K": -255}, "vibrational_entropy_J_per_K_mol_atoms": {"50 K": 3.3, "100 K": 8.3, "200 K": 17.0, "298 K": 23.9, "600 K": 38.5, "1000 K": 50.5}, "isochoric_heat_capacity_J_per_K_mol_atoms": {"50 K": 5.2, "100 K": 9.7, "200 K": 15.5, "298 K": 18.7, "600 K": 22.7, "1000 K": 24.1}, "isochoric_specific_heat_at_298_K_J_per_g_K": 0.561, "mean_on_site_force_constant_N_per_m": {"Rb": 33, "V": 685, "O": 247}, "rms_displacement_along_one_axis_at_298_K_Å": null, "rms_displacement_along_one_axis_at_0_K_Å": null, "rms_displacement_by_axis_at_298_K_Å": null}, "structure": {"cell": {"a": 8.657, "c": 5.373}, "sites": [["Rb", "3c", 0.3855, 0, 0], ["V", "2b", "1/3", "2/3", 0.4774], ["V", "3c", 0.7701, 0, 0.4939], ["O", "2b", "1/3", "2/3", 0.7801], ["O", "3c", 0.1676, 0, 0.4336], ["O", "3c", 0.7461, 0, 0.789], ["O", "6d", 0.1688, 0.7081, 0.3667]], "relaxed_in": "r²SCAN", "starting_structure": "a measured one from the Crystallography Open Database"}, "ground_state": {"method": "r²SCAN", "program": "dft", "energy_above_hull_meV_per_atom": 0, "magnetic_order": "none"}, "notes_on_the_results": {"notes": ["No mode is imaginary at the wavevectors that were calculated. Between them the interpolation dips to 18i cm⁻¹ in a few modes, which is probably its own error. Calculated directly at q = (1/5, 0, 1/5), where it gave 17i, the lowest mode is 29 cm⁻¹.", "The zone's boundary is listed only where a wave doubles the cell. The softest mode there has 38% of its kinetic energy on O, 32% on Rb and 30% on V. O moves furthest.", "The displacements are unsettled and may be far off, and the sums at 50 to 200 K are less sure than the rest, since they rest on the longest waves, which the interpolation makes too soft.", "The dispersion's lines are in the reciprocal axes of the conventional cell, and run from Γ up to the wave that doubles the primitive cell. A point with * is interpolated, which is least sure for the lowest branches, and can make a real mode imaginary. At ζ = 0 the longitudinal modes have their shift for that direction. Here the interpolation may well make the lowest modes too soft."]}, "run_times": {"this_property": ["r²SCAN single point, 2 runs (22 atoms): 25 s (96 k-points) and 68 s (90 k-points) on 4 vCPUs (AMD EPYC).", "r²SCAN single point, 175 runs: from 14 s (22 atoms, 96 k-points) to 2.8 min (110 atoms, 18 k-points) on 16 vCPUs, summing to 2.7 h.", "r²SCAN DFPT permittivity and Born charges with their ground state (22 atoms, 80 k-points, further k-points of its own for the field's response): 24 s on 16 vCPUs (AMD EPYC).", "phonopy, phonon spectrum and thermal properties from given force constants (22 atoms): 8 s on 4 vCPUs (AMD EPYC).", "phonopy, phonon density of states from given force constants (22 atoms): 5 s on 4 vCPUs (AMD EPYC).", "phonopy, phonon dispersion from given force constants (22 atoms): 3 s on 4 vCPUs (AMD EPYC).", "Together these used 43 vCPU-hours."]}}